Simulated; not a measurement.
{"material": "amorphous SiO₂/largely crystalline HfO₂ with an oxide layer of 50% La and 50% Lu", "family": "dipole layers between amorphous silica and largely crystalline hafnia", "design": {"dopant": "La", "codopant": "Lu", "share": 50}, "added_cations_1e14_per_cm2": {"La": 3.63, "Lu": 3.63}, "method": "Learned potentials made this structure. NEP89 quenched the two films, and PET-MAD relaxed them, and then, with every mass set to 25 u, melted the middle of the stack at 5000 K, held it at 3200 K for 4.5 ps, cooled it to 1400 K in 9 ps and then to 100 K, and relaxed it. r²SCAN at 500 eV (PAW, Γ point, dipole correction) then relaxed it for up to 12 steps, towards 0.12 eV/Å. Atoms tagged 0 stayed where the potentials put them, and those tagged 2 moved as one body. The undoped stacks' and crystalline oxides' values were calculated beforehand in the DFT code, with the same PAW files. A threshold shift is the vacuum step of a blank, which is the same stack with a layer of HfO₂, less this stack's.", "check_against_measurements": "This method missed its check: for six elements, differences between mean shifts were 0.32 V off, where 0.25 was allowed and predicting no change gives 0.44. That supports a large change's direction, and not its size. The other quantities are unchecked. No measured shift was compared for Lu.", "limits": "There is no silicon channel, gate metal or fixed charge, and the layer was put at the interface by hand. The potentials have no explicit long-range electrostatics. PET-MAD's energies favour large dipoles more than r²SCAN's do, so it probably exaggerates differences between layers. The slab's free faces can set its gap. The melt's height is fixed by an assumed volume for each oxide, which the added thickness mostly repeats.", "note": "This is one small glass. Its step scatters from glass to glass by 0.6 to 1.2 V, depending on the layer, so only the mean of many is a prediction. A state's shares are as the DFT code divides it among the atoms, and another division would give other shares.", "zero_of_the_shifts": "The blank only adds HfO₂ to HfO₂, which should shift nothing, yet its vacuum step lies 0.26 ± 0.05 V from that of the stack with no layer, for an unknown cause. So the zero of these shifts is unsure by about that much, and those from the blank were mostly more negative than the measured ones.", "threshold_shift_of_all_cells_V": {"mean": -0.413, "standard_error": 0.068, "cells": 128, "mean_from_the_stack_with_no_layer": -0.148}, "r2SCAN": {"vacuum_step_hafnia_less_silica_eV": -2.145, "slab_gap_eV": 2.823, "highest_filled_state_shares": {"O": 0.94, "Si": 0.06, "Hf": 0.0, "La": 0.01, "Lu": 0.0}, "lowest_empty_state_shares": {"O": 0.4, "Si": 0.0, "Hf": 0.6, "La": 0.0, "Lu": 0.0}, "threshold_shift_V": 0.601, "largest_force_left_eV_per_angstrom": 0.407, "dopants": {"La": {"effective_coordination_number": 4.47, "oxygen_bond_angstrom": 2.384, "share_of_its_oxygens_on_Si": 0.59, "share_of_its_oxygens_on_Hf": 0.35}, "Lu": {"effective_coordination_number": 5.06, "oxygen_bond_angstrom": 2.21, "share_of_its_oxygens_on_Si": 0.53, "share_of_its_oxygens_on_Hf": 0.41}}, "Si_O_Si_bridges": 40, "oxygens_on_one_Si": 15, "O_O_bonds": 0}, "structure_from_the_learned_potentials": {"cell_angstrom": [10.5, 10.5, 29.0], "elements": "O Si Si Si O O O Si O O O O O O O Si O O Si Si O O Si O O Si O O Si O Si O Si O Si O O O Si O O O O O Si Si O O O Si O O O O Si O O Si O O O O O Si O Si O Si Si Si O O O O O Hf O Hf O O Hf Hf Hf Hf Hf O O O Hf O O O O Hf O Hf O O O O O O O O O O O O O Hf O Hf Hf O Hf Hf O O O O Hf Hf O O O Hf O O Hf O Hf Hf Hf O O O Hf O O O O Hf O O O La O O La Lu Lu La La Lu O Lu O O O O O O O O", "tags": "11101010011010101100010010001110100001111110111101101010100001010011101011112111111121212122222122121222122212212221111121112221112222112212212111111111111111111111", "positions_angstrom": [[3.196, 5.725, 18.224], [6.057, 9.806, 9.995], [3.564, 7.456, 13.395], [6.634, 8.382, 7.264], [10.141, 4.177, 15.447], [3.826, 2.789, 8.579], [7.206, 0.345, 10.531], [9.465, 2.589, 8.031], [0.504, 2.255, 7.568], [5.89, 8.743, 11.243], [8.564, 5.241, 19.564], [0.215, 10.23, 7.525], [4.882, 6.795, 12.753], [9.564, 5.928, 5.844], [4.682, 0.063, 9.884], [0.152, 10.073, 5.89], [0.738, 2.669, 11.605], [5.501, 2.226, 12.686], [8.408, 1.641, 5.595], [4.251, 2.934, 7.039], [5.741, 6.997, 7.266], [2.874, 3.399, 15.466], [5.97, 5.375, 7.186], [7.142, 5.053, 6.123], [6.188, 6.27, 10.589], [5.689, 0.572, 5.857], [8.088, 7.968, 6.72], [10.138, 7.206, 8.155], [0.126, 1.638, 10.589], [3.193, 5.428, 9.174], [3.444, 3.997, 9.633], [8.391, 1.663, 7.229], [0.881, 6.71, 12.266], [6.766, 9.087, 8.706], [2.854, 0.858, 5.902], [1.548, 0.157, 5.23], [4.211, 0.313, 5.187], [1.346, 0.969, 9.732], [9.711, 6.855, 9.716], [7.492, 3.847, 13.811], [3.411, 3.349, 11.05], [8.266, 9.647, 12.693], [2.304, 7.451, 12.344], [4.683, 4.481, 6.74], [8.739, 8.182, 12.167], [1.48, 0.166, 13.878], [4.91, 7.914, 16.643], [9.499, 2.371, 9.624], [3.076, 2.492, 5.977], [6.853, 3.0, 12.544], [8.635, 5.64, 9.829], [6.43, 4.784, 8.622], [9.024, 8.107, 10.566], [9.149, 4.119, 7.635], [6.088, 7.267, 11.82], [2.651, 0.53, 7.513], [3.905, 8.874, 14.086], [9.586, 7.378, 6.621], [9.504, 0.503, 5.196], [8.792, 3.213, 5.196], [6.974, 1.133, 5.006], [4.442, 1.382, 16.493], [6.045, 9.573, 6.351], [3.003, 1.847, 15.804], [5.433, 1.809, 6.893], [8.686, 4.574, 6.141], [9.804, 0.392, 11.178], [8.289, 0.442, 11.688], [7.119, 5.087, 10.054], [1.196, 0.878, 8.146], [7.101, 3.884, 11.149], [10.424, 8.464, 5.724], [6.556, 0.348, 18.19], [1.825, 10.342, 12.385], [1.298, 0.001, 20.131], [8.249, 6.898, 18.417], [10.129, 1.339, 22.179], [3.152, 4.252, 19.82], [4.87, 8.032, 20.159], [8.646, 6.42, 16.506], [4.808, 1.554, 18.567], [10.112, 3.982, 19.945], [10.089, 9.358, 19.864], [6.626, 9.483, 19.898], [6.629, 5.118, 23.567], [1.171, 6.889, 16.478], [4.88, 9.07, 23.932], [4.921, 0.086, 20.122], [4.88, 7.702, 22.461], [4.882, 5.326, 20.052], [3.124, 3.867, 21.982], [6.628, 6.585, 22.173], [10.132, 3.867, 21.984], [10.128, 5.116, 23.57], [3.126, 1.338, 22.176], [8.33, 1.546, 18.561], [4.876, 3.82, 23.932], [1.381, 9.066, 23.933], [1.08, 9.43, 15.011], [10.128, 6.586, 22.177], [8.706, 9.295, 15.822], [1.381, 3.819, 23.944], [1.378, 1.009, 23.994], [8.378, 1.013, 23.993], [3.124, 0.382, 18.501], [8.375, 6.264, 23.991], [6.636, 3.865, 21.984], [4.88, 1.011, 23.986], [4.927, 2.812, 20.266], [4.879, 2.452, 22.46], [6.636, 9.115, 21.978], [1.403, 1.496, 18.679], [1.378, 7.701, 22.459], [1.377, 6.263, 23.991], [8.379, 7.703, 22.459], [1.461, 6.902, 18.536], [8.376, 1.706, 16.504], [3.055, 6.576, 14.675], [8.347, 7.991, 20.319], [1.398, 7.976, 20.32], [10.129, 10.363, 23.564], [3.122, 9.468, 19.915], [10.134, 0.253, 18.229], [3.106, 2.884, 18.42], [3.13, 6.587, 22.177], [6.631, 10.366, 23.563], [10.131, 9.115, 21.977], [8.329, 2.769, 20.321], [6.579, 4.223, 19.817], [8.372, 0.046, 20.022], [1.378, 2.454, 22.468], [8.381, 2.456, 22.466], [3.128, 10.362, 23.563], [8.384, 3.821, 23.943], [10.106, 7.889, 18.394], [6.511, 5.664, 18.165], [3.128, 5.115, 23.568], [6.632, 1.337, 22.174], [1.374, 2.768, 20.355], [4.88, 6.263, 23.994], [8.382, 9.069, 23.934], [4.879, 6.885, 18.43], [3.128, 9.114, 21.976], [10.101, 7.671, 12.977], [6.8, 8.293, 18.247], [9.973, 3.359, 13.286], [10.098, 2.802, 18.368], [2.842, 0.941, 14.441], [6.432, 9.588, 16.162], [2.914, 8.347, 15.922], [9.946, 7.7, 15.366], [7.968, 4.076, 16.111], [3.654, 1.153, 11.629], [1.683, 5.034, 15.292], [6.67, 2.932, 18.276], [10.06, 0.508, 16.022], [7.523, 7.208, 12.642], [0.824, 5.447, 13.276], [0.199, 1.188, 14.112], [1.602, 1.392, 16.633], [1.18, 5.242, 19.666], [2.911, 8.284, 18.244], [0.442, 6.457, 10.724], [8.104, 1.852, 12.471]]}, "structure_after_r2SCAN": {"cell_angstrom": [10.5, 10.5, 29.0], "elements": "O Si Si Si O O O Si O O O O O O O Si O O Si Si O O Si O O Si O O Si O Si O Si O Si O O O Si O O O O O Si Si O O O Si O O O O Si O O Si O O O O O Si O Si O Si Si Si O O O O O Hf O Hf O O Hf Hf Hf Hf Hf O O O Hf O O O O Hf O Hf O O O O O O O O O O O O O Hf O Hf Hf O Hf Hf O O O O Hf Hf O O O Hf O O Hf O Hf Hf Hf O O O Hf O O O O Hf O O O La O O La Lu Lu La La Lu O Lu O O O O O O O O", "tags": "11101010011010101100010010001110100001111110111101101010100001010011101011112111111121212122222122121222122212212221111121112221112222112212212111111111111111111111", "positions_angstrom": [[2.888, 7.225, 17.93], [6.165, 9.821, 10.019], [3.598, 8.078, 13.192], [6.634, 8.382, 7.264], [9.899, 5.291, 14.946], [3.826, 2.789, 8.579], [7.285, 0.369, 10.618], [9.465, 2.589, 8.031], [0.504, 2.255, 7.568], [6.13, 8.705, 11.213], [8.208, 6.753, 19.327], [0.215, 10.23, 7.525], [4.95, 7.195, 12.941], [9.564, 5.928, 5.844], [4.769, 0.031, 9.961], [0.152, 10.073, 5.89], [0.655, 3.045, 11.339], [5.674, 2.192, 13.069], [8.408, 1.641, 5.595], [4.251, 2.934, 7.039], [5.741, 6.997, 7.266], [2.7, 4.339, 15.016], [5.97, 5.375, 7.186], [7.142, 5.053, 6.123], [6.139, 6.103, 10.839], [5.689, 0.572, 5.857], [8.088, 7.968, 6.72], [10.138, 7.206, 8.155], [0.172, 1.746, 10.593], [3.052, 5.36, 9.284], [3.486, 3.955, 9.69], [8.391, 1.663, 7.229], [1.091, 7.105, 12.04], [6.766, 9.087, 8.706], [2.854, 0.858, 5.902], [1.548, 0.157, 5.23], [4.211, 0.313, 5.187], [1.344, 1.006, 9.728], [9.666, 6.897, 9.682], [7.489, 4.241, 13.54], [3.738, 3.352, 11.112], [8.37, 9.707, 12.764], [2.472, 7.935, 11.981], [4.683, 4.481, 6.74], [8.81, 8.278, 12.086], [1.26, 1.206, 13.777], [4.589, 9.439, 16.334], [9.445, 2.299, 9.601], [3.076, 2.492, 5.977], [6.912, 3.063, 12.584], [8.61, 5.652, 9.956], [6.43, 4.784, 8.622], [8.962, 8.173, 10.478], [9.149, 4.119, 7.635], [6.179, 7.282, 11.907], [2.651, 0.53, 7.513], [3.882, 9.621, 13.54], [9.586, 7.378, 6.621], [9.504, 0.503, 5.196], [8.792, 3.213, 5.196], [6.974, 1.133, 5.006], [4.217, 2.588, 16.351], [6.045, 9.573, 6.351], [2.763, 2.879, 15.631], [5.433, 1.809, 6.893], [8.686, 4.574, 6.141], [9.88, 0.517, 11.295], [8.364, 0.562, 11.776], [7.072, 5.027, 10.085], [1.196, 0.878, 8.146], [7.056, 3.703, 11.033], [10.424, 8.464, 5.724], [6.25, 1.821, 17.998], [1.7, 11.203, 12.367], [0.926, 1.483, 19.888], [7.898, 8.34, 18.091], [9.773, 2.873, 21.902], [2.805, 5.758, 19.511], [4.499, 9.519, 19.878], [8.388, 7.632, 16.27], [4.51, 3.011, 18.395], [9.763, 5.494, 19.658], [9.748, 10.802, 19.579], [6.309, 10.943, 19.621], [6.273, 6.652, 23.29], [0.841, 8.105, 16.155], [4.524, 10.604, 23.655], [4.605, 1.549, 19.89], [4.524, 9.236, 22.184], [4.534, 6.824, 19.773], [2.768, 5.401, 21.704], [6.272, 8.119, 21.896], [9.776, 5.401, 21.708], [9.772, 6.65, 23.293], [2.77, 2.872, 21.899], [7.996, 3.004, 18.346], [4.52, 5.354, 23.655], [1.025, 10.6, 23.656], [0.671, 10.531, 14.82], [9.772, 8.12, 21.9], [8.345, 10.608, 15.631], [1.025, 5.353, 23.667], [1.022, 2.543, 23.717], [8.022, 2.547, 23.716], [2.785, 1.931, 18.378], [8.019, 7.798, 23.714], [6.28, 5.399, 21.707], [4.524, 2.545, 23.709], [4.565, 4.324, 20.013], [4.523, 3.986, 22.184], [6.28, 10.649, 21.701], [1.045, 2.965, 18.455], [1.022, 9.235, 22.182], [1.021, 7.797, 23.714], [8.023, 9.237, 22.182], [1.122, 8.376, 18.166], [8.031, 2.981, 16.27], [2.872, 7.555, 14.549], [8.013, 9.476, 20.035], [1.048, 9.458, 20.021], [9.773, 11.897, 23.288], [2.755, 10.917, 19.629], [9.784, 1.725, 17.997], [2.765, 4.393, 18.107], [2.774, 8.121, 21.9], [6.275, 11.9, 23.286], [9.775, 10.649, 21.7], [8.002, 4.272, 20.059], [6.24, 5.733, 19.526], [8.047, 1.529, 19.798], [1.022, 3.988, 22.191], [8.025, 3.99, 22.189], [2.772, 11.896, 23.286], [8.028, 5.355, 23.666], [9.76, 9.35, 18.058], [6.155, 7.155, 17.916], [2.772, 6.649, 23.291], [6.276, 2.871, 21.897], [1.017, 4.282, 20.081], [4.524, 7.797, 23.717], [8.026, 10.603, 23.658], [4.562, 8.4, 18.138], [2.772, 10.648, 21.699], [10.277, 7.966, 12.776], [6.452, 9.74, 17.979], [9.928, 4.262, 12.699], [9.742, 4.309, 18.065], [2.699, 1.588, 14.566], [6.075, 11.259, 15.824], [2.664, 9.524, 15.472], [9.571, 8.963, 15.087], [7.815, 5.271, 15.626], [3.849, 1.171, 11.718], [1.466, 5.983, 15.148], [6.344, 4.391, 18.026], [9.713, 1.772, 15.811], [7.684, 7.226, 12.66], [1.233, 5.841, 13.004], [0.166, 2.389, 13.962], [1.31, 2.651, 16.434], [0.827, 6.732, 19.319], [2.533, 9.793, 17.882], [0.468, 6.616, 10.624], [8.176, 1.959, 12.57]]}, "run_times": ["melt and quench of 2 cells with the learned potential PET-MAD, 64 runs (164 atoms): 2,017 to 5,329 s each on 4 vCPUs (AMD EPYC, Intel Xeon).", "r²SCAN relaxation, 128 runs (164 atoms): 129 to 757 s each on 16 vCPUs (AMD EPYC, Intel Xeon).", "HSE06 single point, 4 runs (164 atoms): 446 to 732 s each on 16 vCPUs (AMD EPYC, Intel Xeon)."]}